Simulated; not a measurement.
{"material": "amorphous SiO₂/largely crystalline HfO₂ with an oxide layer of Ta, at 3.6×10¹⁴ cations/cm²", "family": "thinner and thicker dipole layers between amorphous silica and largely crystalline hafnia", "design": {"dopant": "Ta", "codopant": null, "share": 50, "cations": 4}, "added_cations_1e14_per_cm2": {"Ta": 3.63}, "method": "Learned potentials made this structure. NEP89 quenched the two films, and PET-MAD relaxed them, and then, with every mass set to 25 u, melted the middle of the stack at 5000 K, held it at 3200 K for 4.5 ps, cooled it to 1400 K in 9 ps and then to 100 K, and relaxed it. r²SCAN at 500 eV (PAW, Γ point, dipole correction) then relaxed it for up to 12 steps, towards 0.12 eV/Å. Atoms tagged 0 stayed where the potentials put them, and those tagged 2 moved as one body. The undoped stacks' and crystalline oxides' values were calculated beforehand in the DFT code, with the same PAW files. A threshold shift is the vacuum step of a blank, which is the same stack with a layer of HfO₂, less this stack's. The blank's layer has as many cations as this one. What HSE06 adds to the blank is taken from a blank with eight. No cell was tested for whether bonds still join the silica to the hafnia.", "check_against_measurements": "At this dose the method failed its check. With La, Al and Y, mean shifts from the blank were 0.165 V off, where predicting no shift gives 0.166, though the three came out in the measured order. From the stack with no layer, which wasn't the check's zero, they were 0.05 V off. The measured values were interpolated or scaled from other doses, and the other elements and quantities are unchecked at this one. Measured with Ta alone, in other stacks: about +0.1 V from a cap of unknown dose (Sato et al., VLSI Symposium 2008).", "limits": "There is no silicon channel, gate metal or fixed charge, and the layer was put at the interface by hand. The potentials have no explicit long-range electrostatics. PET-MAD's energies favour large dipoles more than r²SCAN's do, so it probably exaggerates differences between layers. The slab's free faces can set its gap. The melt's height is fixed by an assumed volume for each oxide, which the added thickness mostly repeats.", "note": "This is one small glass. Its step scatters from glass to glass by 0.6 to 1.2 V, depending on the layer, so only the mean of many is a prediction. A state's shares are as the DFT code divides it among the atoms, and another division would give other shares.", "zero_of_the_shifts": "The blank only adds HfO₂ to HfO₂, which should shift nothing, yet its vacuum step lies 0.21 ± 0.05 V from that of the stack with no layer, for an unknown cause. So the zero of these shifts is unsure by about that much, and those from the blank were mostly more negative than the measured ones.", "threshold_shift_of_all_cells_V": {"mean": -0.264, "standard_error": 0.068, "cells": 128, "mean_from_the_stack_with_no_layer": -0.051}, "r2SCAN": {"vacuum_step_hafnia_less_silica_eV": -0.898, "slab_gap_eV": 3.575, "highest_filled_state_shares": {"O": 0.96, "Si": 0.0, "Hf": 0.04, "Ta": 0.0}, "lowest_empty_state_shares": {"O": 0.36, "Si": 0.01, "Hf": 0.09, "Ta": 0.54}, "threshold_shift_V": -0.834, "largest_force_left_eV_per_angstrom": 0.101, "dopants": {"Ta": {"effective_coordination_number": 4.33, "oxygen_bond_angstrom": 1.903, "share_of_its_oxygens_on_Si": 0.24, "share_of_its_oxygens_on_Hf": 0.65}}, "Si_O_Si_bridges": 43, "oxygens_on_one_Si": 10, "O_O_bonds": 0}, "structure_from_the_learned_potentials": {"cell_angstrom": [10.5, 10.5, 28.0], "elements": "O O O O Si O O Si Si Si O O Si O O O O Si Si O O O O O Si Si O Si O O O O O Si Si Si O Si Si Si Si O O O O O O Si O O O O O O O O O O Si Si Si O O Si O O Si O O O Si O O O O O Hf O O Hf O O O O Hf O O O O O O O Hf O Hf O Hf O O Hf O O Hf Hf Hf Hf O Hf Hf O O Hf O O Hf O O O O O O Hf Hf O Hf O O O O O Hf Hf Hf O O Hf O Hf O O Hf O O O O O Ta O O O Ta O Ta O Ta O O O", "tags": "10110100000110001001000101100101011111111000110110010101111011101001000121111222212212211111221112221112111221121212212121112112121222221221122211111111111111", "positions_angstrom": [[0.744, 6.143, 13.336], [8.428, 9.501, 7.296], [1.288, 2.476, 9.441], [7.633, 6.752, 13.946], [6.46, 1.243, 5.819], [6.132, 6.903, 11.022], [7.334, 5.438, 5.536], [0.918, 10.482, 6.333], [5.293, 10.36, 8.064], [8.407, 6.592, 5.995], [3.147, 2.494, 5.902], [9.868, 2.034, 11.132], [7.036, 8.231, 11.059], [2.041, 4.934, 5.872], [6.105, 4.55, 7.786], [6.341, 0.931, 7.412], [4.941, 10.22, 9.622], [0.314, 2.493, 8.146], [7.405, 8.448, 7.991], [1.492, 8.357, 9.726], [0.814, 1.424, 7.056], [8.409, 8.034, 5.164], [5.873, 8.886, 7.603], [4.627, 5.112, 10.067], [0.693, 5.272, 6.74], [4.835, 10.181, 11.231], [5.089, 1.211, 11.653], [3.574, 0.929, 5.948], [9.287, 2.164, 8.539], [5.443, 2.79, 9.602], [3.861, 0.274, 7.423], [3.503, 9.61, 11.92], [2.281, 0.068, 5.435], [0.23, 9.18, 8.985], [0.786, 7.705, 13.705], [0.999, 2.149, 11.02], [3.443, 6.404, 11.853], [0.718, 6.932, 9.328], [9.058, 1.303, 9.916], [6.142, 3.885, 13.427], [1.987, 9.991, 12.352], [7.872, 6.982, 7.487], [10.147, 10.115, 5.385], [5.003, 0.852, 5.149], [7.601, 9.388, 14.092], [9.849, 7.782, 8.998], [0.218, 3.897, 7.405], [6.186, 2.121, 10.885], [1.567, 0.666, 11.335], [9.927, 5.966, 5.969], [1.153, 6.205, 7.968], [6.081, 9.318, 11.776], [7.592, 0.254, 5.159], [1.129, 8.598, 12.393], [3.555, 4.084, 7.913], [7.491, 1.285, 10.332], [5.07, 7.984, 14.86], [6.638, 3.072, 12.113], [8.372, 8.148, 13.538], [6.264, 4.364, 6.154], [4.926, 5.933, 11.435], [9.865, 10.385, 9.643], [0.727, 5.819, 10.47], [4.898, 4.13, 8.826], [8.411, 8.114, 11.918], [6.743, 2.852, 5.704], [3.355, 4.049, 6.287], [1.639, 3.324, 11.913], [0.94, 9.397, 7.537], [4.732, 4.597, 5.599], [8.635, 9.6, 5.686], [7.443, 8.651, 9.581], [4.576, 9.533, 21.035], [8.765, 0.635, 19.205], [7.058, 1.248, 15.02], [5.96, 9.725, 17.083], [2.676, 0.399, 15.495], [7.345, 0.787, 22.795], [2.047, 9.532, 20.829], [0.805, 2.534, 22.417], [7.344, 7.789, 22.807], [0.535, 9.47, 18.065], [7.344, 4.282, 22.801], [4.901, 4.288, 22.844], [9.863, 8.011, 17.636], [4.901, 7.782, 22.846], [4.58, 2.536, 21.03], [3.259, 7.822, 19.215], [2.577, 2.49, 14.924], [5.909, 4.397, 19.093], [9.755, 5.105, 15.745], [8.665, 7.912, 19.18], [6.05, 2.534, 22.424], [9.823, 9.533, 21.038], [10.083, 0.704, 17.715], [6.962, 4.722, 16.644], [2.255, 2.484, 18.536], [4.903, 0.786, 22.846], [7.296, 6.042, 20.846], [6.048, 9.533, 22.427], [0.253, 2.623, 18.614], [5.849, 0.404, 19.216], [6.035, 9.916, 15.143], [0.799, 6.034, 22.42], [5.448, 2.428, 18.944], [7.364, 9.64, 18.662], [3.829, 6.342, 17.185], [3.462, 7.784, 21.315], [6.044, 6.035, 22.427], [8.769, 4.82, 18.82], [0.582, 6.313, 17.978], [8.709, 7.786, 21.328], [4.126, 2.779, 17.308], [7.294, 9.535, 20.842], [2.476, 6.04, 18.663], [4.579, 6.036, 21.027], [10.157, 4.288, 22.848], [3.162, 4.237, 19.273], [2.098, 7.787, 22.793], [3.475, 0.935, 19.134], [9.825, 6.037, 21.034], [7.015, 5.941, 18.701], [4.419, 9.382, 18.506], [8.742, 9.734, 17.045], [3.465, 4.285, 21.312], [8.068, 7.02, 16.85], [4.44, 0.426, 14.726], [2.051, 2.536, 20.829], [1.88, 4.16, 17.098], [2.098, 4.281, 22.786], [10.236, 4.267, 17.552], [3.466, 0.784, 21.312], [8.712, 4.286, 21.327], [10.158, 0.785, 22.846], [9.827, 2.538, 21.034], [0.803, 9.532, 22.419], [5.996, 7.948, 18.839], [8.715, 0.785, 21.324], [2.098, 0.782, 22.783], [1.573, 1.162, 17.042], [1.809, 5.3, 11.97], [2.048, 6.04, 20.833], [10.156, 7.782, 22.851], [7.3, 2.54, 20.84], [5.432, 5.159, 12.768], [9.827, 8.103, 14.294], [3.55, 7.318, 15.602], [3.365, 9.162, 16.696], [6.805, 2.185, 17.563], [3.263, 5.498, 14.839], [7.476, 2.724, 15.959], [7.551, 4.06, 14.292], [8.062, 5.745, 15.47], [1.738, 0.021, 13.86], [3.486, 3.782, 15.734], [5.184, 3.425, 14.69], [9.28, 2.508, 16.498], [1.857, 7.929, 14.907]]}, "structure_after_r2SCAN": {"cell_angstrom": [10.5, 10.5, 28.0], "elements": "O O O O Si O O Si Si Si O O Si O O O O Si Si O O O O O Si Si O Si O O O O O Si Si Si O Si Si Si Si O O O O O O Si O O O O O O O O O O Si Si Si O O Si O O Si O O O Si O O O O O Hf O O Hf O O O O Hf O O O O O O O Hf O Hf O Hf O O Hf O O Hf Hf Hf Hf O Hf Hf O O Hf O O Hf O O O O O O Hf Hf O Hf O O O O O Hf Hf Hf O O Hf O Hf O O Hf O O O O O Ta O O O Ta O Ta O Ta O O O", "tags": "10110100000110001001000101100101011111111000110110010101111011101001000121111222212212211111221112221112111221121212212121112112121222221221122211111111111111", "positions_angstrom": [[0.972, 6.207, 13.404], [8.428, 9.501, 7.296], [1.298, 2.464, 9.435], [7.556, 7.025, 14.044], [6.46, 1.243, 5.819], [6.133, 7.011, 10.9], [7.334, 5.438, 5.536], [0.918, 10.482, 6.333], [5.293, 10.36, 8.064], [8.407, 6.592, 5.995], [3.147, 2.494, 5.902], [9.896, 2.058, 11.132], [7.086, 8.293, 11.038], [2.041, 4.934, 5.872], [6.105, 4.55, 7.786], [6.341, 0.931, 7.412], [4.97, 10.254, 9.63], [0.314, 2.493, 8.146], [7.405, 8.448, 7.991], [1.504, 8.364, 9.741], [0.814, 1.424, 7.056], [8.409, 8.034, 5.164], [5.873, 8.886, 7.603], [4.636, 5.162, 10.026], [0.693, 5.272, 6.74], [4.908, 10.242, 11.243], [5.152, 1.27, 11.674], [3.574, 0.929, 5.948], [9.287, 2.164, 8.539], [5.481, 2.84, 9.653], [3.861, 0.274, 7.423], [3.584, 9.664, 11.937], [2.281, 0.068, 5.435], [0.246, 9.182, 8.995], [0.912, 7.756, 13.825], [1.025, 2.175, 11.025], [3.522, 6.408, 11.866], [0.737, 6.941, 9.334], [9.086, 1.312, 9.924], [6.421, 4.056, 13.41], [2.108, 10.096, 12.451], [7.872, 6.982, 7.487], [10.147, 10.115, 5.385], [5.003, 0.852, 5.149], [7.861, 9.657, 14.011], [9.864, 7.784, 9.004], [0.218, 3.897, 7.405], [6.263, 2.177, 10.924], [1.601, 0.715, 11.412], [9.927, 5.966, 5.969], [1.153, 6.205, 7.968], [6.172, 9.396, 11.78], [7.592, 0.254, 5.159], [1.214, 8.734, 12.567], [3.555, 4.084, 7.913], [7.522, 1.299, 10.337], [5.214, 8.429, 14.814], [6.798, 3.086, 12.154], [8.438, 8.289, 13.519], [6.264, 4.364, 6.154], [5.0, 5.985, 11.378], [9.906, 10.397, 9.659], [0.762, 5.855, 10.504], [4.898, 4.13, 8.826], [8.453, 8.127, 11.904], [6.743, 2.852, 5.704], [3.355, 4.049, 6.287], [1.68, 3.359, 11.894], [0.94, 9.397, 7.537], [4.732, 4.597, 5.599], [8.635, 9.6, 5.686], [7.498, 8.726, 9.566], [4.95, 9.915, 21.048], [9.122, 0.999, 19.214], [7.438, 1.538, 15.02], [6.26, 10.068, 17.083], [3.013, 0.819, 15.492], [7.719, 1.169, 22.808], [2.421, 9.914, 20.842], [1.179, 2.916, 22.431], [7.719, 8.171, 22.82], [0.862, 9.797, 18.097], [7.719, 4.664, 22.814], [5.276, 4.67, 22.857], [10.206, 8.354, 17.633], [5.276, 8.164, 22.859], [4.954, 2.918, 21.043], [3.626, 8.203, 19.235], [2.876, 2.873, 14.906], [6.298, 4.798, 19.092], [10.012, 5.343, 15.746], [9.022, 8.253, 19.189], [6.424, 2.916, 22.437], [10.198, 9.915, 21.051], [10.432, 1.054, 17.732], [7.258, 5.006, 16.576], [2.617, 2.845, 18.564], [5.277, 1.168, 22.859], [7.67, 6.424, 20.859], [6.423, 9.915, 22.44], [0.614, 2.992, 18.629], [6.211, 0.794, 19.216], [6.342, 10.261, 15.14], [1.174, 6.416, 22.433], [5.871, 2.841, 18.937], [7.693, 10.009, 18.675], [4.156, 6.789, 17.21], [3.836, 8.166, 21.328], [6.418, 6.417, 22.44], [9.131, 5.187, 18.821], [0.934, 6.652, 17.997], [9.083, 8.168, 21.342], [4.475, 3.13, 17.336], [7.669, 9.917, 20.855], [2.825, 6.419, 18.697], [4.953, 6.418, 21.04], [10.531, 4.67, 22.862], [3.526, 4.622, 19.281], [2.472, 8.169, 22.806], [3.804, 1.255, 19.14], [10.199, 6.419, 21.047], [7.399, 6.376, 18.749], [4.717, 9.793, 18.511], [9.08, 10.074, 17.052], [3.839, 4.667, 21.325], [8.379, 7.321, 16.885], [4.784, 0.823, 14.748], [2.426, 2.918, 20.842], [2.237, 4.512, 17.111], [2.472, 4.663, 22.799], [10.602, 4.627, 17.555], [3.841, 1.166, 21.326], [9.087, 4.668, 21.34], [10.532, 1.167, 22.86], [10.202, 2.92, 21.048], [1.178, 9.914, 22.432], [6.367, 8.328, 18.876], [9.089, 1.167, 21.337], [2.472, 1.164, 22.796], [1.927, 1.513, 17.074], [1.886, 5.326, 11.968], [2.423, 6.422, 20.846], [10.53, 8.164, 22.864], [7.674, 2.922, 20.853], [5.657, 5.242, 12.651], [9.869, 8.018, 14.309], [3.763, 7.708, 15.636], [3.609, 9.551, 16.69], [7.189, 2.547, 17.534], [3.632, 5.844, 14.902], [7.886, 3.033, 15.916], [7.857, 4.315, 14.209], [8.324, 6.061, 15.48], [2.043, 0.188, 13.954], [3.832, 4.13, 15.751], [5.498, 3.696, 14.723], [9.668, 2.773, 16.492], [1.907, 8.039, 15.081]]}, "run_times": ["melt and quench of 2 cells with the learned potential PET-MAD, 64 runs (158 atoms): 1,997 to 5,531 s each on 4 vCPUs (AMD EPYC, Intel Xeon).", "r²SCAN relaxation, 128 runs (158 atoms): 118 to 1,079 s each on 16 vCPUs (AMD EPYC, Intel Xeon).", "HSE06 single point, 4 runs (158 atoms): 459 to 984 s each on 16 vCPUs (AMD EPYC, Intel Xeon)."]}